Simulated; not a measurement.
{"formula": "TiPt5Ga", "space_group": "P4/mmm", "property": "electric field gradients and quadrupole couplings", "method": {"name": "r²SCAN", "program": "dft", "known_error": "These runs use's own PAW data, which differ from the ground state's."}, "notes": ["The gradients are for atoms at rest. Vzz is the tensor's principal value of largest size. A coupling is the size of eQVzz/h, for the isotope's tabulated quadrupole moment Q (Stone, IAEA, INDC(NDS)-0833, 2021). A site's number counts its element's sites in the structure's order.", "Spin–orbit coupling is left out, which can move the gradients at and beside Pt. In our tests it moved some heavy elements' by next to nothing, and Bi's in Bi₂Se₃ by over half."], "caution": "Some of these results are doubtful; see the notes after them.", "structure": {"cell": {"a": 3.937, "c": 7.083}, "sites": [["Ti", "1a", 0, 0, 0], ["Pt", "1c", 0.5, 0.5, 0], ["Pt", "4i", 0, 0.5, 0.2721], ["Ga", "1d", 0.5, 0.5, 0.5]], "relaxed_in": "r²SCAN", "starting_structure": "a calculated one from the Alexandria database"}, "values": {"sites": {"Ti": {"Vzz_1e21_V_per_m2": -1.16, "asymmetry": 0.0, "isotope": "49Ti", "quadrupole_coupling_size_MHz": 6.91, "highest_NQR_line_MHz": 1.48}, "Pt1": {"Vzz_1e21_V_per_m2": -13.6, "asymmetry": 0.0, "Vzz_axis": "along c"}, "Pt2": {"Vzz_1e21_V_per_m2": -10.2, "asymmetry": 0.07, "Vzz_axis": "at right angles to c"}, "Ga": {"Vzz_1e21_V_per_m2": 0.06, "asymmetry": 0.0, "isotope": "69Ga", "quadrupole_coupling_size_MHz": 0.228, "highest_NQR_line_MHz": 0.114}}}, "ground_state": {"method": "r²SCAN", "program": "dft", "energy_above_hull_meV_per_atom": 0, "magnetic_order": "none"}, "notes_on_the_results": {"notes": ["By Löwdin's projections in the DFT code, Pt1's d orbitals hold 9.00 electrons, and dxy + dx²−y² − (dxz + dyz)/2 − dz² is 0.00, with z along the axis of Vzz; Pt2's d orbitals hold 8.98 electrons, and dxy + dx²−y² − (dxz + dyz)/2 − dz² is +0.07, with z along the axis of Vzz. These counts move charge from anions to cations, so they compare only between sites with like neighbours, and to about 0.03 electron. A positive imbalance makes Vzz more positive, but uneven p orbitals, which aren't counted, often outweigh it.", "The gradient at Pt1 and Pt2 is what is left of large parts that cancel.", "At Ti and Ga, a coarser mesh of k-points may change the gradient by up to a quarter, or by 0.04 × 10²¹ V/m² where it is small.", "We haven't compared a gradient at Pt1 and Pt2 with measurement, so the known error doesn't cover it."]}, "run_times": {"this_property": ["r²SCAN single point with electric field gradients (7 atoms, 3,584 k-points): 4.4 min on 4 vCPUs (Intel Xeon).", "r²SCAN single point with electric field gradients on a coarser k-mesh as a check (7 atoms, 1,690 k-points): 71 s on 4 vCPUs (Intel Xeon).", "r²SCAN single point (7 atoms, 810 k-points): 19 s on 4 vCPUs (AMD EPYC).", "Together these used 24 vCPU-minutes."]}}